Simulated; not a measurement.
{"material": "amorphous Si₇₁Ba₂₉ oxide", "family": "silicate glasses and oxynitrides", "design": {"base": "Si", "second": "Ba", "second_percent": 29, "third": null, "third_percent": 0, "fourth": null, "fourth_percent": 0, "nitrogen": 0}, "nominal_atomic_percent": {"Ba": 10.7, "O": 63.1, "Si": 26.2}, "method": "One cell of this glass, which learned potentials quenched from the melt and DFT then relaxed. One cell's values scatter about the glass's. Springs kept the hot anions from pairing. So fast a quench leaves more disorder than a real glass has, and the composition may really crystallise or unmix. VASP then calculated the cells in r²SCAN+rVV10 at one k-point, without spin. A cell counts as relaxed if no force is over 0.15 eV/Å. A learned potential proposes how the ions follow a strain or a field, and directions in which it slides are pinned. That can leave one cell's modulus a fifth too high. The moduli are Voigt's averages, an upper bound. Neighbours are counted within 1.32 times the cation's usual distance to its three nearest anions, and their means are over the cations. The mean bond length averages each kind of bond's median. The formation energy is from the elements' crystals and molecules, whose runs had their own cutoff and k-meshes, with no correction. The electrons' responses are plain r²SCAN's. The spectrum is of independent electrons on a finer mesh, with the empty bands raised by HSE06's shift. Tauc's line is fitted where α is 30,000 to 200,000 per cm, and no gap is given where it ends well below the cells' lowest transitions. The index is at 633 nm, from ε∞ in a finite field, with that spectrum's dispersion.", "check_against_measurements": {"summary": "Against measurements on dense films and bulk glasses of oxides and oxynitrides, this method's mean error, and its root-mean-square error in a change, were: density 1% low and 5% (45 cases); Young's modulus 18% low and 21% (29 cases); index 1% high and 3% (34 cases); dielectric constant κ 3% low and 37% (76 cases); Tauc gap 13% low and 23% (31 cases, and 1 with no value). Over amorphous materials of all sorts, they were 1% high and 2% for 50 bond lengths, and 1% high and 13% for 53 coordination numbers. No formation energy or thermal conductivity was compared.", "properties": {"density": {"bar": "met", "least_change_taken_as_resolved": "12%"}, "Young's modulus": {"bar": "missed, with an error in a change of 21% (23% among films), against a bar of 11% and 64% for predicting no change", "least_change_taken_as_resolved": "26%"}, "refractive index": {"bar": "missed, with an error in a change of 4.1% among films, against a bar of 3.5% and 19% for predicting no change", "least_change_taken_as_resolved": "7%"}, "dielectric constant κ": {"bar": "missed, with an error in a change of 37% (45% among films), against a bar of 15% and 90% for predicting no change", "least_change_taken_as_resolved": "45%"}, "Tauc gap": {"bar": "missed, with an error in a change of 23%, against a bar of 9% and 39% for predicting no change", "least_change_taken_as_resolved": "26%"}, "mean bond length": {"bar": "missed, with an error in a change of 2.7% among films, against a bar of 2% and 22% for predicting no change", "least_change_taken_as_resolved": "4%"}, "mean coordination number": {"bar": "missed, with an error in a change of 13% (15% among films), against a bar of 10% and 69% for predicting no change", "least_change_taken_as_resolved": "17%"}}}, "atoms_in_the_cell": {"Ba": 10, "O": 62, "Si": 26}, "density_g_per_cm3": 3.425, "youngs_modulus_gpa": 49.658, "mean_coordination": 4.889, "mean_bond_length_angstrom": 2.115, "formation_energy_ev_per_atom": -3.098, "static_dielectric_constant": 7.671, "refractive_index": 1.595, "tauc_gap_ev": 6.535, "bulk_modulus_gpa": 35.896, "shear_modulus_gpa": 19.559, "electronic_dielectric_constant": 2.507, "hse06_gap_between_levels_at_gamma_ev": 5.378, "failures": [], "structure_from_the_learned_potential": {"cubic_cell_side_angstrom": 11.52, "positions_angstrom": {"Ba": [[7.555, 1.914, 0.053], [2.925, 1.421, 5.903], [3.372, 6.862, 3.859], [0.346, 2.378, 9.332], [1.205, 6.923, 10.181], [3.186, 3.979, 1.344], [6.211, 3.819, 4.828], [10.438, 2.383, 5.575], [9.274, 7.252, 4.691], [8.138, 0.066, 7.824]], "O": [[5.117, 9.109, 3.591], [6.709, 8.614, 11.026], [4.314, 1.314, 1.008], [10.698, 0.018, 8.766], [5.658, 8.85, 8.652], [5.53, 9.598, 6.142], [3.72, 11.188, 10.427], [5.394, 1.565, 6.611], [0.465, 0.276, 5.536], [0.27, 6.613, 0.755], [9.366, 3.204, 2.013], [2.279, 0.892, 8.457], [4.3, 3.088, 8.455], [6.464, 10.187, 1.568], [9.923, 6.485, 9.39], [1.512, 10.109, 9.493], [3.729, 5.703, 8.594], [5.123, 0.168, 3.271], [9.205, 2.495, 8.14], [6.677, 6.531, 9.378], [10.368, 5.505, 2.781], [2.576, 4.111, 10.31], [10.921, 10.929, 0.892], [6.754, 3.547, 7.534], [9.969, 9.992, 5.331], [10.967, 5.478, 6.15], [0.169, 4.032, 1.01], [1.863, 0.47, 0.55], [7.783, 4.136, 9.827], [0.326, 9.702, 7.199], [9.945, 7.477, 7.262], [1.209, 3.406, 6.57], [1.141, 10.891, 2.82], [3.872, 10.31, 1.415], [3.875, 7.742, 6.992], [0.86, 9.194, 4.756], [8.871, 5.014, 7.541], [5.199, 4.545, 10.428], [0.174, 5.149, 8.34], [10.856, 8.952, 2.651], [10.788, 8.952, 9.425], [8.908, 4.064, 4.519], [6.425, 1.492, 9.157], [8.835, 9.326, 0.922], [10.198, 2.129, 11.329], [1.565, 5.338, 2.778], [6.659, 7.38, 4.997], [2.031, 6.03, 6.608], [7.082, 5.606, 0.298], [5.145, 5.699, 2.212], [8.51, 0.655, 5.302], [7.559, 9.776, 4.474], [0.061, 1.685, 2.076], [9.252, 11.019, 2.944], [8.219, 8.68, 8.919], [2.01, 8.361, 2.502], [7.74, 5.304, 2.725], [7.047, 7.636, 1.918], [4.449, 5.316, 5.946], [3.974, 2.523, 3.432], [3.643, 10.249, 7.895], [6.366, 2.365, 2.26]], "Si": [[0.066, 10.279, 5.705], [6.793, 8.13, 9.503], [0.857, 4.93, 6.8], [9.955, 10.038, 1.845], [0.926, 9.276, 3.121], [9.11, 4.47, 3.011], [5.108, 10.291, 2.478], [3.632, 6.112, 7.018], [5.683, 2.312, 7.982], [4.984, 1.647, 2.557], [6.235, 8.88, 4.831], [7.273, 8.917, 0.98], [6.674, 5.218, 10.327], [3.442, 0.038, 0.451], [4.651, 9.093, 7.407], [10.707, 2.753, 1.161], [6.631, 6.047, 1.801], [0.26, 5.492, 1.863], [0.624, 0.248, 1.582], [8.201, 3.724, 8.262], [0.059, 10.233, 8.714], [2.803, 11.058, 9.059], [9.675, 7.969, 8.812], [8.796, 10.844, 4.514], [10.248, 5.85, 7.732], [3.886, 4.298, 9.437]]}}, "structure_relaxed_by_dft": {"cubic_cell_side_angstrom": 11.449, "positions_angstrom": {"Ba": [[7.465, 1.864, 0.078], [2.918, 1.466, 5.836], [3.316, 6.806, 3.876], [0.314, 2.396, 9.263], [1.242, 6.963, 10.128], [3.092, 3.968, 1.352], [6.172, 3.809, 4.827], [10.429, 2.321, 5.504], [9.222, 7.177, 4.668], [8.052, 0.06, 7.74]], "O": [[5.067, 9.055, 3.596], [6.582, 8.518, 11.018], [4.339, 1.338, 0.994], [10.644, 0.036, 8.604], [5.564, 8.795, 8.652], [5.593, 9.549, 6.132], [3.742, 11.165, 10.321], [5.385, 1.53, 6.565], [0.537, 0.224, 5.467], [0.263, 6.575, 0.74], [9.273, 3.138, 2.034], [2.263, 0.948, 8.375], [4.248, 3.078, 8.385], [6.452, 10.134, 1.603], [9.835, 6.478, 9.387], [1.528, 10.086, 9.42], [3.701, 5.703, 8.576], [5.063, 0.185, 3.277], [9.16, 2.48, 8.041], [6.638, 6.476, 9.326], [10.213, 5.486, 2.724], [2.532, 4.084, 10.254], [10.9, 10.819, 0.813], [6.694, 3.538, 7.509], [9.966, 9.883, 5.251], [10.877, 5.506, 6.129], [0.127, 3.993, 1.007], [1.883, 0.519, 0.518], [7.763, 4.086, 9.792], [0.384, 9.582, 7.136], [9.852, 7.488, 7.257], [1.188, 3.421, 6.538], [1.168, 10.793, 2.76], [3.866, 10.262, 1.379], [3.872, 7.718, 6.909], [0.927, 9.068, 4.677], [8.79, 5.021, 7.518], [5.171, 4.494, 10.379], [0.162, 5.162, 8.318], [10.829, 8.846, 2.58], [10.73, 8.943, 9.394], [8.871, 4.032, 4.545], [6.37, 1.482, 9.123], [8.788, 9.236, 0.856], [10.092, 2.07, 11.26], [1.46, 5.293, 2.833], [6.592, 7.283, 4.971], [1.998, 6.052, 6.593], [7.049, 5.566, 0.329], [5.044, 5.693, 2.176], [8.486, 0.614, 5.236], [7.561, 9.649, 4.401], [0.049, 1.645, 2.068], [9.234, 10.918, 2.872], [8.137, 8.672, 8.936], [2.067, 8.288, 2.382], [7.601, 5.198, 2.769], [7.03, 7.572, 1.973], [4.385, 5.245, 5.935], [3.923, 2.544, 3.414], [3.632, 10.238, 7.791], [6.356, 2.377, 2.313]], "Si": [[0.132, 10.152, 5.635], [6.713, 8.076, 9.483], [0.831, 4.944, 6.772], [9.93, 9.931, 1.77], [0.97, 9.171, 3.034], [9.005, 4.41, 3.019], [5.071, 10.238, 2.48], [3.603, 6.094, 6.995], [5.633, 2.293, 7.939], [4.961, 1.668, 2.566], [6.217, 8.798, 4.797], [7.225, 8.842, 1.008], [6.65, 5.168, 10.287], [3.461, 0.072, 0.42], [4.641, 9.065, 7.351], [10.603, 2.707, 1.161], [6.557, 5.998, 1.822], [0.199, 5.459, 1.852], [0.642, 0.234, 1.534], [8.155, 3.703, 8.212], [0.082, 10.181, 8.623], [2.805, 11.045, 8.966], [9.597, 7.964, 8.814], [8.785, 10.734, 4.443], [10.161, 5.861, 7.723], [3.851, 4.274, 9.392]]}}, "run_times": ["melt and quench on the learned potential PET-MAD-S 1.6 (with VASP's single points, to correct its pressure), 6 runs (98 to 100 atoms): 3,159 to 8,072 s each on 4 vCPUs (AMD EPYC, Intel Xeon).", "r²SCAN+rVV10 relaxation in VASP, 6 runs (98 to 100 atoms): 352 to 907 s each on 16 vCPUs (AMD EPYC, Intel Xeon).", "r²SCAN response to a field in VASP, 4 runs (98 to 100 atoms): 1,068 to 2,280 s each on 16 vCPUs (AMD EPYC).", "r²SCAN+rVV10 force constants in VASP, 4 runs (98 to 100 atoms): 402 to 1,012 s each on 16 vCPUs (AMD EPYC, Intel Xeon).", "r²SCAN+rVV10 elastic constants in VASP, 6 runs (98 to 100 atoms): 745 to 1,351 s each on 16 vCPUs (AMD EPYC, Intel Xeon).", "HSE06 levels in VASP, 4 runs (98 to 100 atoms): 224 to 255 s each on 16 vCPUs (AMD EPYC).", "r²SCAN optical spectrum in VASP, 4 runs (98 to 100 atoms): 667 to 1,418 s each on 16 vCPUs (AMD EPYC)."]}